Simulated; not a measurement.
{"formula": "TlAgTeCl6", "space_group": "P312", "property": "orbital make-up of the electronic states", "method": {"name": "r²SCAN+rVV10, with Löwdin's projections of the states", "program": "our DFT code", "known_error": "In our tests on 61 crystals, our DFT code and VASP agreed within 0.05 eV on a centre and 1 point on a share nine times in ten, but another choice of orbitals often changes a share by 10 to 60% of itself, and typically moves a centre by 0.1 eV, or by 0.3 for an early metal's d and 0.7 for a metal's p."}, "notes": ["Our DFT code projects the states on free atoms' orbitals, made orthogonal by Löwdin's method, and our own script averages over energy, so counts and shares are approximate.", "A shell's centre is the mean energy of the middle 80% of its filled states, over all its element's atoms, and its marks are the means around their 10% and 90% points. Its count includes its share of the bonds, so a formally empty shell has one too.", "Energies are from the valence-band top, and states are counted down to −12 eV, or −17 for Tl 6s, Tl 6p, Te 5s, Te 5p and Cl 3p. A shell may have gaps between its marks, so its centre is a mean and needn't be a level. Weight in a distant band can pull a mark far out, and the centre too.", "The shares of the highest filled and the lowest empty state are means over any states that are degenerate with them. Those within 0.3 eV can differ, since a flatter band nearby can outweigh that state.", "The rest of the states lies in shells that aren't named, such as most elements' outer s, or in no orbital, as between the atoms. Most metals' empty p shells aren't projected on, so their neighbours' counts and shares take in part of that weight.", "These states are calculated without spin–orbit coupling, which would split Te 5p and Tl 6p.", "The remaining notes are on the crystal's structure and ground state.", "r²SCAN+rVV10 puts Cu's and Ag's filled d levels too high, so such a compound's gap is typically 1 to 2 eV too narrow, and can close.", "With spin–orbit coupling a gap in r²SCAN+rVV10 is usually too narrow, so it needn't be nearer the real one than the gap without."], "structure": {"cell": {"a": 6.925, "c": 6.565}, "sites": [["Tl", "1a", 0, 0, 0], ["Ag", "1d", "1/3", "2/3", 0.5], ["Te", "1f", "2/3", "1/3", 0.5], ["Cl", "6l", 0.3793, 0.0191, 0.7257]], "relaxed_in": "r²SCAN+rVV10", "starting_structure": "a calculated one from the Alexandria database"}, "values": {"filled_shells": {"Tl 6s": {"electrons_per_atom": 2.0, "centre_eV": -3.36, "lower_mark_eV": -5.5, "upper_mark_eV": -0.8}, "Tl 6p": {"electrons_per_atom": 0.7, "centre_eV": null, "lower_mark_eV": null, "upper_mark_eV": -1.2}, "Ag 4d": {"electrons_per_atom": 9.9, "centre_eV": -1.59, "lower_mark_eV": -3.2, "upper_mark_eV": -0.2}, "Te 5s": {"electrons_per_atom": 2.0, "centre_eV": -11.03, "lower_mark_eV": -16.2, "upper_mark_eV": -1.0}, "Te 5p": {"electrons_per_atom": 2.6, "centre_eV": null, "lower_mark_eV": null, "upper_mark_eV": -4.3}, "Cl 3p": {"electrons_per_atom": 5.4, "centre_eV": -2.64, "lower_mark_eV": -4.8, "upper_mark_eV": -0.9}}, "shares_within_0.3_eV_of_the_valence_band_top_percent": {"Cl 3p": 47, "Ag 4d": 46, "Tl 6s": 4, "Te 5s": 1, "the rest": 1}, "shares_within_0.3_eV_of_the_conduction_band_bottom_percent": {"Te 5p": 48, "Cl 3p": 31, "Tl 6p": 11, "the rest": 9}, "shares_of_the_highest_filled_state_percent": {"Cl 3p": 51, "Ag 4d": 40, "Tl 6s": 9, "the rest": 1}, "shares_of_the_lowest_empty_state_percent": {"Te 5p": 48, "Cl 3p": 28, "Tl 6p": 13, "the rest": 10}}, "ground_state": {"method": "r²SCAN+rVV10", "program": "our DFT code", "energy_above_hull_meV_per_atom": 49, "magnetic_order": "none"}, "notes_on_the_results": {"notes": ["Part of Tl 6p lies far down, among the s bands, which pull its lower mark down to −15.3 eV, and can pull its centre too, which comes out at −5.86 eV, so neither is given as a value.", "Part of Te 5p lies far down, among the s bands, which pull its lower mark down to −15.1 eV, and can pull its centre too, which comes out at −6.22 eV, so neither is given as a value."]}, "run_times": {"this_property": ["Our DFT code, r²SCAN+rVV10 single point with density of states (9 atoms, 100 k-points, 900-point k-mesh for the density of states): 27 s on 16 vCPUs (Intel Xeon)."]}}